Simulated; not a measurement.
{"formula": "Na2Tl3PuO6", "space_group": "C2/m", "property": "effective masses", "method": {"name": "r²SCAN without spin–orbit coupling or phonons, as the bare bands' conductivity masses, averaged over each edge's carriers at 300 K", "program": "The DFT code and BoltzTraP2 26.3.1", "known_error": "We have no test on magnets or on bands as narrow as its electrons', whose masses depend strongly on the functional, and whose real carriers often hop as small polarons."}, "notes": ["A carrier's mass is the harmonic mean over directions.", "The distance to the next band is the least at one k-point, among the states within 0.1 eV of the edge.", "The moments are held in their order, which a real crystal may have lost at 300 K. Another order, even of nearly the same energy, can halve or double a heavy mass.", "In reality an actinide's 5f bands are much changed by spin–orbit coupling and by correlation, which are left out, so the figures for any edge that is made of them are only a rough guide.", "The remaining notes are on the crystal's structure and ground state.", "A partly filled 5f shell has several states in r²SCAN, and a calculation can end in one that is up to 0.1 eV per atom above the lowest, with another gap and another ranking of the magnetic orders.", "r²SCAN puts the filled 5f levels of plutonium too high and the empty ones too low, so the real gap may be much wider than r²SCAN's, as it was by 1.5 to 2 eV in our tests of three dioxides.", "With spin–orbit coupling a gap in r²SCAN is usually too narrow, so it needn't be nearer the real one than the gap without.", "r²SCAN can choose the wrong magnetic order, or give one to a crystal that really has none."], "caution": "The crystal's structure or ground state is in some doubt; see the notes after the results.", "structure": {"cell": {"a": 6.055, "b": 10.488, "c": 6.481, "beta": 105.5}, "sites": [["Na", "4g", 0, 0.1674, 0], ["Tl", "2c", 0, 0, 0.5], ["Tl", "4h", 0, 0.3311, 0.5], ["Pu", "2b", 0, 0.5, 0], ["O", "4i", 0.2988, 0, 0.2225], ["O", "8j", 0.1977, 0.3664, 0.1657]], "relaxed_in": "r²SCAN", "starting_structure": "a calculated one from the Alexandria database"}, "values": {"electron_mass_mₑ": 3.1, "electron_masses_by_direction_mₑ": {"along b": 1.9, "at 7° from a": 3.6, "at 7° from the normal to the ab plane": 6.0}, "electron_density_of_states_mass_mₑ": 2.6, "effective_density_of_conduction_states_at_300_K_per_cm3": 1e+20, "distance_to_the_next_conduction_band_of_its_spin_eV": 0.07, "hole_mass_mₑ": 0.96, "hole_masses_by_direction_mₑ": {"at 2° from [101]": 0.79, "along b": 0.97, "at 2° from [10−1]": 1.2}, "hole_density_of_states_mass_mₑ": 0.95, "effective_density_of_valence_states_at_300_K_per_cm3": 2.3e+19, "distance_to_the_next_valence_band_of_its_spin_eV": 0.3}, "ground_state": {"method": "r²SCAN", "program": "dft", "energy_above_hull_meV_per_atom": 47, "magnetic_order": "antiferromagnetic"}, "notes_on_the_results": {"notes": ["The magnetic cell is twice as large as the crystal's primitive cell. That folds the bands, so the next band can be the same one, brought from another wavevector.", "The remaining notes are on the crystal's structure and ground state.", "The ground state's moments on plutonium are the spins alone, without the orbital moments that spin–orbit coupling brings. The real moments on plutonium, and their order, may be quite different, or they may vanish."]}, "run_times": {"this_property": ["r²SCAN single point with band energies, 6 runs (24 atoms, 96 k-points, spin-polarised): from 31 s (bands at 41 k-points) to 5.1 min (bands at 320 k-points) on 16 vCPUs, summing to 9.8 min.", "BoltzTraP2, band interpolation and Boltzmann transport (24 atoms, 18 bands, 498 irreducible k-points): 25 s on 4 vCPUs (Intel Xeon).", "Together these used 2.6 vCPU-hours."]}}